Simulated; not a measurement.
{"formula": "MgZrNiRh", "space_group": "F-43m", "property": "orbital make-up of the electronic states", "method": {"name": "r²SCAN, with Löwdin's projections of the states", "program": "our DFT code", "known_error": "In our tests on 61 crystals, our DFT code and VASP agreed within 0.05 eV on a centre and 1 point on a share nine times in ten, but another choice of orbitals often changes a share by 10 to 60% of itself, and typically moves a centre by 0.1 eV, or by 0.3 for an early metal's d and 0.7 for a metal's p."}, "notes": ["Our DFT code projects the states on free atoms' orbitals, made orthogonal by Löwdin's method, and our own script averages over energy, so counts and shares are approximate.", "A shell's centre is the mean energy of the middle 80% of its filled states, over all its element's atoms, and its marks are the means around their 10% and 90% points. Its count includes its share of the bonds, so a formally empty shell has one too.", "Energies are from the Fermi level, and states are counted down to −12 eV, or −17 for Zr 4d. A shell may have gaps between its marks, so its centre is a mean and needn't be a level. Weight in a distant band can pull a mark far out, and the centre too.", "Densities of states are of both spins, and are converged to about 5%, except beside narrow peaks and in dips. Those at the Fermi level are averaged over about 0.1 eV, so beside a steep edge they take in its tail.", "The rest of the states lies in shells that aren't named, such as most elements' outer s, or in no orbital, as between the atoms. Most metals' empty p shells aren't projected on, so their neighbours' counts and shares take in part of that weight."], "values": {"filled_shells": {"Zr 4d": {"electrons_per_atom": 3.2, "centre_eV": -2.75, "lower_mark_eV": -4.6, "upper_mark_eV": -0.6}, "Ni 3d": {"electrons_per_atom": 8.9, "centre_eV": -2.02, "lower_mark_eV": -3.2, "upper_mark_eV": -1.2}, "Rh 4d": {"electrons_per_atom": 8.5, "centre_eV": -2.94, "lower_mark_eV": -4.2, "upper_mark_eV": -1.6}}, "states_at_the_fermi_level_per_eV_per_atom": 0.64, "mean_states_per_eV_per_atom_in_ranges_from_the_fermi_level": {"−1.5 to 0 eV": 0.55, "−0.3 to 0 eV": 0.73, "0 to 0.3 eV": 0.66, "0 to 1.5 eV": 0.56}, "shares_at_the_fermi_level_percent": {"Ni 3d": 28, "Zr 4d": 27, "Rh 4d": 19, "the rest": 27}, "states_at_the_fermi_level_per_eV_per_atom_of_its_element": {"Zr 4d": 0.69, "Ni 3d": 0.71, "Rh 4d": 0.48}}, "structure": {"cell": {"a": 6.305}, "sites": [["Mg", "4a", 0, 0, 0], ["Zr", "4b", 0.5, 0.5, 0.5], ["Ni", "4c", 0.25, 0.25, 0.25], ["Rh", "4d", 0.75, 0.75, 0.75]], "relaxed_in": "r²SCAN", "starting_structure": "a calculated one from the Alexandria database"}, "ground_state": {"method": "r²SCAN", "program": "our DFT code", "energy_above_hull_meV_per_atom": 59, "magnetic_order": "none"}, "notes_on_the_results": {"notes": ["Within 1.5 eV of the Fermi level the density of states, per eV and atom and averaged over about 0.1 eV, is highest (1.13) at the lower end of that range. Within 1.5 eV of the Fermi level it is lowest (0.17) at +1.35 eV."]}, "run_times": {"this_property": ["Our DFT code, r²SCAN single point with density of states (4 atoms, 10×10×10 k-mesh, 18×18×18 k-mesh for the density of states): 23 s on 4 vCPUs (AMD EPYC)."]}}